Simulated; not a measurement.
{"formula": "SrCuAs2O7", "space_group": "P2_1/c", "property": "electronic permittivity and Born charges", "method": {"name": "HSE06 perturbation theory, with the ions held, on the structure from r²SCAN, in its magnetic order", "program": "dft", "known_error": "In our tests of HSE06 on 15 magnetic insulators, beside four in which it gave no value or didn't finish, the electronic permittivity was typically 6% from the measured one, and no crystal's mean error was much over 10%, except in two compounds of Eu, whose values were 20 and 51% too high."}, "notes": ["The indices and the reflectance, at normal incidence, hold well below the gap and above the vibrations, and the polarisability is by Clausius and Mossotti's relation. A single permittivity is a mean over directions, and the single index and the reflectance follow from the mean electronic permittivity. The principal indices are listed lowest first, and the birefringence is their spread.", "Tensors have x along a and y in the plane of a and b, and a Born tensor is that of the atom at its site's listed position, with a row for each direction of the field. An element's sites are numbered in the structure's order.", "The structure's stability wasn't tested in HSE06.", "The remaining notes are on the crystal's structure and ground state.", "r²SCAN can choose the wrong magnetic order, or give one to a crystal that really has none."], "caution": "The crystal's structure or ground state is in some doubt; see the notes after the results.", "values": {"electronic_permittivity": 3.08, "refractive_index": 1.76, "principal_refractive_indices": [1.715, 1.772, 1.779], "birefringence": 0.064, "reflectance_below_the_gap": 0.075, "electronic_polarisability_Å3_per_formula_unit": 14.6, "electronic_permittivity_tensor": [[2.98, 0, -0.08], [0, 3.16, 0], [-0.08, 0, 3.1]], "born_charges_e": [{"site": "Sr", "mean": 2.64, "tensor": [[2.83, 0.17, -0.01], [-0.07, 2.52, 0.08], [-0.07, 0.26, 2.58]]}, {"site": "Cu", "mean": 2.12, "tensor": [[1.84, 0.08, -0.42], [0.37, 2.35, 0.16], [-0.17, 0.32, 2.17]]}, {"site": "As1", "mean": 3.58, "tensor": [[3.38, -0.2, 0.05], [0.09, 3.97, -0.34], [-0.58, 0.73, 3.39]]}, {"site": "As2", "mean": 3.55, "tensor": [[2.99, -0.04, -0.15], [-0.22, 3.96, -0.74], [0.13, 0.2, 3.68]]}, {"site": "O1", "mean": -1.67, "tensor": [[-1.78, -0.03, -0.34], [-0.14, -1.3, 0.05], [-0.36, -0.04, -1.94]]}, {"site": "O2", "mean": -1.65, "tensor": [[-2.01, 0.03, 0.35], [0, -1.62, 0.11], [0.31, -0.03, -1.31]]}, {"site": "O3", "mean": -1.7, "tensor": [[-1.44, -0.1, 0.4], [-0.18, -2.02, 0.49], [0.45, 0.26, -1.63]]}, {"site": "O4", "mean": -1.8, "tensor": [[-0.93, -0.22, 0.16], [-0.19, -2.42, 0.96], [0.21, 1.02, -2.04]]}, {"site": "O5", "mean": -1.73, "tensor": [[-1.57, 0.28, -0.14], [0.25, -1.55, 0.2], [-0.27, 0.28, -2.08]]}, {"site": "O6", "mean": -1.66, "tensor": [[-2.06, -0.24, 0.13], [-0.17, -1.28, -0.07], [0.4, 0.15, -1.63]]}, {"site": "O7", "mean": -1.68, "tensor": [[-1.24, 0.14, -0.04], [0.21, -2.61, -0.15], [-0.04, -0.39, -1.19]]}]}, "structure": {"cell": {"a": 5.603, "b": 8.278, "c": 13.851, "beta": 111.9}, "sites": [["Sr", "4e", 0.0055, 0.1608, 0.216], ["Cu", "4e", 0.3228, 0.6392, 0.6188], ["As", "4e", 0.3311, 0.1864, 0.0059], ["As", "4e", 0.4045, 0.0296, 0.6571], ["O", "4e", 0.0977, 0.1619, 0.8909], ["O", "4e", 0.1589, 0.0512, 0.6951], ["O", "4e", 0.2778, 0.0955, 0.1056], ["O", "4e", 0.3144, 0.1057, 0.5311], ["O", "4e", 0.3274, 0.627, 0.7655], ["O", "4e", 0.3604, 0.6508, 0.4819], ["O", "4e", 0.4961, 0.1599, 0.3472]], "relaxed_in": "r²SCAN", "starting_structure": "a calculated one from the Materials Project"}, "ground_state": {"method": "r²SCAN", "program": "dft", "energy_above_hull_meV_per_atom": 0, "magnetic_order": "antiferromagnetic"}, "notes_on_the_results": {"notes": ["The remaining notes are on the crystal's structure and ground state.", "Without a U, the gap in r²SCAN of a compound with moments on an open d shell can be several times too narrow."]}, "run_times": {"this_property": ["HSE06 single point (44 atoms, 12 k-points, spin-polarised): 2.1 min on 16 vCPUs (AMD EPYC).", "HSE06 DFPT permittivity and Born charges with their ground state (44 atoms, 12 k-points, further k-points of its own for the field's response, spin-polarised): 34 min on 32 vCPUs (Intel Xeon).", "Together these used 19 vCPU-hours."]}}